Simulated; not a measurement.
{"material": "amorphous In₅₈Zn₂₅Si₁₇ oxide", "family": "amorphous oxide semiconductors", "design": {"base": "In", "second": "Zn", "second_percent": 25, "third": "Si", "third_percent": 17, "fourth": null, "fourth_percent": 0}, "nominal_atomic_percent": {"In": 23.58, "O": 59.35, "Si": 6.91, "Zn": 10.16}, "method": "One cell of this glass, which learned potentials quenched from the melt and DFT then relaxed. One cell's values scatter about the glass's. Springs kept the hot anions from pairing. So fast a quench leaves more disorder than a real glass has, and the composition may really crystallise or unmix. VASP then calculated the cells in r²SCAN+rVV10 at one k-point, without spin. A cell counts as relaxed if no force is over 0.15 eV/Å. A learned potential proposes how the ions follow a strain or a field, and directions in which it slides are pinned. That can leave one cell's modulus a fifth too high. The moduli are Voigt's averages, an upper bound. Neighbours are counted within 1.32 times the cation's usual distance to its three nearest anions, and their means are over the cations. The mean bond length averages each kind of bond's median. The formation energy is from the elements' crystals and molecules, whose runs had their own cutoff and k-meshes, with no correction. The electrons' responses are plain r²SCAN's. The spectrum is of independent electrons on a finer mesh, with the empty bands raised by HSE06's shift. Tauc's line is fitted where α is 30,000 to 200,000 per cm, and no gap is given where it ends well below the cells' lowest transitions. The index is at 633 nm, from ε∞ in a finite field, with that spectrum's dispersion.", "check_against_measurements": {"summary": "Against measurements on dense films and bulk glasses of oxides and oxynitrides, this method's mean error, and its root-mean-square error in a change, were: density 1% low and 5% (45 cases); Young's modulus 18% low and 21% (29 cases); index 1% high and 3% (34 cases); dielectric constant κ 3% low and 37% (76 cases); Tauc gap 13% low and 23% (31 cases, and 1 with no value). Over amorphous materials of all sorts, they were 1% high and 2% for 50 bond lengths, and 1% high and 13% for 53 coordination numbers. No formation energy or thermal conductivity was compared.", "properties": {"density": {"bar": "met", "least_change_taken_as_resolved": "12%"}, "Young's modulus": {"bar": "missed, with an error in a change of 21% (23% among films), against a bar of 11% and 64% for predicting no change", "least_change_taken_as_resolved": "26%"}, "refractive index": {"bar": "missed, with an error in a change of 4.1% among films, against a bar of 3.5% and 19% for predicting no change", "least_change_taken_as_resolved": "7%"}, "dielectric constant κ": {"bar": "missed, with an error in a change of 37% (45% among films), against a bar of 15% and 90% for predicting no change", "least_change_taken_as_resolved": "57%"}, "mean bond length": {"bar": "missed, with an error in a change of 2.7% among films, against a bar of 2% and 22% for predicting no change", "least_change_taken_as_resolved": "4%"}, "mean coordination number": {"bar": "missed, with an error in a change of 13% (15% among films), against a bar of 10% and 69% for predicting no change", "least_change_taken_as_resolved": "17%"}}}, "atoms_in_the_cell": {"In": 24, "O": 60, "Si": 7, "Zn": 10}, "density_g_per_cm3": 5.929, "youngs_modulus_gpa": 99.468, "mean_coordination": 5.122, "mean_bond_length_angstrom": 2.058, "formation_energy_ev_per_atom": -1.983, "bulk_modulus_gpa": 108.557, "shear_modulus_gpa": 36.914, "failures": [], "structure_from_the_learned_potential": {"cubic_cell_side_angstrom": 10.895, "positions_angstrom": {"In": [[7.068, 5.673, 5.935], [1.112, 3.563, 10.128], [5.775, 2.0, 0.802], [4.269, 9.606, 10.603], [5.244, 9.126, 5.958], [7.47, 9.864, 1.04], [3.501, 1.322, 8.824], [9.523, 2.912, 5.022], [0.935, 10.67, 10.548], [5.933, 2.099, 6.718], [5.93, 4.486, 8.846], [6.434, 5.563, 0.687], [9.355, 1.934, 1.019], [3.168, 0.889, 5.249], [4.788, 6.78, 3.787], [10.025, 8.073, 2.131], [0.924, 6.489, 7.656], [8.701, 2.54, 8.527], [2.174, 1.859, 1.88], [8.495, 0.003, 6.105], [9.697, 6.164, 10.252], [2.224, 8.292, 1.872], [0.08, 10.711, 3.416], [2.99, 4.849, 1.831]], "O": [[9.016, 8.699, 0.051], [7.645, 1.887, 5.396], [1.655, 8.482, 7.058], [6.367, 7.527, 5.007], [0.18, 6.883, 5.71], [5.025, 6.066, 10.074], [10.33, 7.697, 8.933], [2.796, 4.016, 3.81], [3.704, 7.624, 5.502], [3.238, 7.722, 0.031], [10.326, 10.311, 9.083], [0.658, 9.009, 0.832], [4.993, 5.418, 2.187], [1.297, 0.486, 6.741], [0.094, 0.785, 1.498], [4.038, 2.796, 1.752], [9.759, 9.19, 6.093], [7.52, 0.876, 7.89], [4.903, 2.027, 4.819], [3.572, 9.965, 1.702], [7.85, 5.479, 2.14], [2.659, 5.095, 10.639], [1.709, 2.514, 8.372], [6.684, 3.018, 2.735], [10.277, 2.497, 7.03], [5.69, 8.594, 2.616], [0.853, 8.782, 3.531], [0.236, 4.256, 4.416], [0.166, 5.112, 9.061], [9.932, 2.785, 10.136], [9.278, 3.289, 2.595], [2.092, 1.572, 10.685], [1.776, 2.697, 5.775], [7.665, 6.155, 9.933], [4.662, 2.993, 8.133], [7.69, 0.962, 0.425], [7.393, 3.747, 7.491], [5.192, 8.957, 8.071], [9.123, 7.518, 4.062], [10.512, 6.227, 1.316], [5.1, 0.663, 10.102], [4.311, 0.46, 6.967], [6.85, 10.213, 5.061], [1.148, 3.694, 1.427], [2.176, 5.236, 6.197], [8.005, 9.071, 8.512], [5.771, 6.137, 7.552], [8.161, 4.459, 4.544], [2.728, 6.681, 2.967], [9.946, 0.876, 4.779], [1.918, 0.836, 3.61], [8.656, 6.756, 6.625], [5.836, 0.271, 2.336], [2.97, 6.662, 8.492], [2.677, 10.171, 9.352], [6.217, 9.025, 10.551], [6.551, 3.631, 10.657], [8.771, 9.716, 2.648], [5.197, 5.032, 5.061], [4.179, 10.081, 4.277]], "Si": [[0.958, 2.034, 7.035], [4.812, 9.957, 2.796], [3.438, 6.38, 10.021], [9.608, 7.568, 5.623], [7.863, 4.12, 2.977], [1.765, 4.182, 5.033], [9.382, 8.956, 9.361]], "Zn": [[6.509, 1.182, 3.973], [4.854, 3.629, 3.689], [10.754, 4.73, 2.516], [0.342, 9.808, 7.294], [1.796, 7.859, 5.076], [4.034, 5.906, 6.553], [7.501, 8.678, 3.911], [6.522, 10.409, 8.942], [6.622, 7.544, 8.813], [3.236, 8.729, 8.016]]}}, "structure_relaxed_by_dft": {"cubic_cell_side_angstrom": 10.854, "positions_angstrom": {"In": [[7.045, 5.647, 5.934], [1.102, 3.552, 10.096], [5.761, 2.0, 0.782], [4.25, 9.554, 10.547], [5.234, 9.086, 5.957], [7.426, 9.83, 1.047], [3.478, 1.31, 8.787], [9.483, 2.902, 5.015], [0.917, 10.625, 10.502], [5.912, 2.113, 6.678], [5.904, 4.48, 8.809], [6.421, 5.556, 0.682], [9.323, 1.91, 1.033], [3.152, 0.873, 5.236], [4.776, 6.746, 3.783], [9.983, 8.042, 2.108], [0.905, 6.466, 7.608], [8.659, 2.571, 8.53], [2.171, 1.821, 1.871], [8.456, 0.006, 6.124], [9.665, 6.134, 10.2], [2.205, 8.253, 1.865], [0.059, 10.665, 3.436], [2.988, 4.817, 1.824]], "O": [[8.965, 8.689, 0.044], [7.614, 1.884, 5.37], [1.632, 8.445, 7.008], [6.358, 7.496, 4.997], [0.186, 6.836, 5.652], [4.994, 6.024, 10.051], [10.297, 7.685, 8.899], [2.792, 3.995, 3.793], [3.702, 7.594, 5.487], [3.213, 7.686, 0.035], [10.268, 10.305, 9.031], [0.645, 8.95, 0.799], [4.991, 5.394, 2.183], [1.321, 0.488, 6.753], [0.095, 0.755, 1.509], [4.028, 2.779, 1.724], [9.723, 9.153, 6.029], [7.493, 0.912, 7.879], [4.881, 2.003, 4.786], [3.545, 9.939, 1.685], [7.854, 5.466, 2.116], [2.631, 5.065, 10.601], [1.724, 2.548, 8.337], [6.668, 3.002, 2.704], [10.233, 2.499, 7.032], [5.666, 8.547, 2.6], [0.844, 8.745, 3.508], [0.226, 4.248, 4.404], [0.152, 5.083, 9.001], [9.896, 2.798, 10.13], [9.255, 3.262, 2.606], [2.085, 1.56, 10.634], [1.763, 2.681, 5.744], [7.637, 6.147, 9.889], [4.641, 2.985, 8.105], [7.662, 0.952, 0.392], [7.371, 3.765, 7.447], [5.157, 8.935, 8.069], [9.081, 7.464, 4.016], [10.496, 6.203, 1.292], [5.078, 0.655, 10.065], [4.315, 0.454, 6.944], [6.824, 10.18, 5.059], [1.142, 3.657, 1.43], [2.166, 5.21, 6.186], [7.967, 9.068, 8.444], [5.745, 6.137, 7.535], [8.123, 4.452, 4.53], [2.71, 6.645, 2.967], [9.933, 0.872, 4.823], [1.908, 0.807, 3.604], [8.641, 6.728, 6.611], [5.821, 0.261, 2.316], [2.948, 6.63, 8.45], [2.651, 10.127, 9.313], [6.192, 8.956, 10.524], [6.57, 3.619, 10.602], [8.743, 9.707, 2.648], [5.18, 4.998, 5.059], [4.161, 10.028, 4.266]], "Si": [[0.954, 2.039, 7.019], [4.785, 9.915, 2.78], [3.41, 6.347, 9.979], [9.577, 7.527, 5.578], [7.846, 4.109, 2.962], [1.756, 4.167, 5.012], [9.335, 8.941, 9.312]], "Zn": [[6.497, 1.164, 3.95], [4.848, 3.609, 3.674], [10.722, 4.717, 2.505], [0.33, 9.774, 7.244], [1.805, 7.819, 5.028], [4.01, 5.878, 6.554], [7.482, 8.655, 3.907], [6.493, 10.411, 8.928], [6.592, 7.542, 8.787], [3.202, 8.7, 7.979]]}}, "run_times": ["melt and quench on the learned potential PET-MAD-S 1.6 (with VASP's single points, to correct its pressure), 6 runs (101 to 103 atoms): 2,978 to 5,564 s each on 16 vCPUs (AMD EPYC).", "r²SCAN+rVV10 relaxation in VASP, 6 runs (101 to 103 atoms): 1,010 to 3,454 s each on 16 vCPUs (AMD EPYC).", "r²SCAN response to a field in VASP, 4 runs (101 to 103 atoms): 2,824 to 3,582 s each on 16 vCPUs (AMD EPYC).", "r²SCAN+rVV10 force constants in VASP, 4 runs (101 to 103 atoms): 1,322 to 2,071 s each on 16 vCPUs (AMD EPYC, Intel Xeon).", "r²SCAN+rVV10 elastic constants in VASP, 6 runs (101 to 103 atoms): 2,487 to 3,303 s each on 16 vCPUs (AMD EPYC).", "HSE06 levels in VASP, 4 runs (101 to 103 atoms): 297 to 350 s each on 16 vCPUs (AMD EPYC).", "r²SCAN optical spectrum in VASP, 4 runs (101 to 103 atoms): 1,539 to 2,044 s each on 16 vCPUs (AMD EPYC, Intel Xeon)."]}